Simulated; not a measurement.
{"formula": "La6Sn2SbSe3", "space_group": "C2/m", "property": "orbital make-up of the electronic states", "method": {"name": "r²SCAN+rVV10, with Löwdin's projections of the states", "program": "our DFT code", "known_error": "In our tests on 61 crystals, our DFT code and VASP agreed within 0.05 eV on a centre and 1 point on a share nine times in ten, but another choice of orbitals often changes a share by 10 to 60% of itself, and typically moves a centre by 0.1 eV, or by 0.3 for an early metal's d and 0.7 for a metal's p."}, "notes": ["Our DFT code projects the states on free atoms' orbitals, made orthogonal by Löwdin's method, and our own script averages over energy, so counts and shares are approximate.", "A shell's centre is the mean energy of the middle 80% of its filled states, over all its element's atoms, and its marks are the means around their 10% and 90% points. Its count includes its share of the bonds, so a formally empty shell has one too.", "Energies are from the Fermi level, and states are counted down to −12 eV, or −17 for La 5d, Sn 5s, Sn 5p, Sb 5s, Sb 5p and Se 4p. A shell may have gaps between its marks, so its centre is a mean and needn't be a level. Weight in a distant band can pull a mark far out, and the centre too.", "Densities of states are of both spins, and are converged to about 5%, except beside narrow peaks and in dips. Those at the Fermi level are averaged over about 0.1 eV, so beside a steep edge they take in its tail.", "The rest of the states lies in shells that aren't named, such as most elements' outer s, or in no orbital, as between the atoms. Most metals' empty p shells aren't projected on, so their neighbours' counts and shares take in part of that weight.", "The d shell of La is wide enough to take in part of the neighbours' states, so its weight in the filled states and at the Fermi level can be too high.", "The f shell of La is empty in the free atom, so its count is mixed in from other states, and its weight in the filled states and at the Fermi level depends much on the projection.", "These states are calculated without spin–orbit coupling, which would split Sb 5p, Se 4p and Sn 5p."], "values": {"filled_shells": {"La 5d": {"electrons_per_atom": 2.0, "centre_eV": -2.48, "lower_mark_eV": null, "upper_mark_eV": -0.6}, "La 4f": {"electrons_per_atom": 0.1, "centre_eV": -1.8, "lower_mark_eV": -4.3, "upper_mark_eV": -0.3}, "Sn 5s": {"electrons_per_atom": 1.3, "centre_eV": -6.68, "lower_mark_eV": -6.9, "upper_mark_eV": -5.8}, "Sn 5p": {"electrons_per_atom": 3.0, "centre_eV": -1.16, "lower_mark_eV": -2.0, "upper_mark_eV": -0.6}, "Sb 5s": {"electrons_per_atom": 1.5, "centre_eV": -9.04, "lower_mark_eV": -9.1, "upper_mark_eV": -8.8}, "Sb 5p": {"electrons_per_atom": 3.7, "centre_eV": -2.2, "lower_mark_eV": -2.9, "upper_mark_eV": -1.5}, "Se 4p": {"electrons_per_atom": 4.6, "centre_eV": -3.98, "lower_mark_eV": -4.5, "upper_mark_eV": -3.3}}, "states_at_the_fermi_level_per_eV_per_atom": 0.25, "mean_states_per_eV_per_atom_in_ranges_from_the_fermi_level": {"−1.5 to 0 eV": 0.65, "−0.3 to 0 eV": 0.23, "0 to 0.3 eV": 0.35, "0 to 1.5 eV": 0.73}, "shares_at_the_fermi_level_percent": {"La 5d": 67, "Sn 5p": 12, "La 4f": 11, "Se 4p": 4, "Sb 5p": 2, "the rest": 4}, "states_at_the_fermi_level_per_eV_per_atom_of_its_element": {"La 5d": 0.34, "La 4f": 0.055, "Sn 5s": 0.001, "Sn 5p": 0.18, "Sb 5s": 0.001, "Sb 5p": 0.065, "Se 4p": 0.042}}, "structure": {"cell": {"a": 19.483, "b": 4.5, "c": 8.933, "beta": 102.53}, "sites": [["La", "4i", 0.1656, 0, 0.5863], ["La", "4i", 0.1687, 0, 0.0814], ["La", "4i", 0.4997, 0, 0.255], ["Sn", "4i", 0.3338, 0, 0.668], ["Sb", "2a", 0, 0, 0], ["Se", "2c", 0, 0, 0.5], ["Se", "4i", 0.3343, 0, 0.1664]], "relaxed_in": "r²SCAN+rVV10", "starting_structure": "a calculated one from the Alexandria database"}, "ground_state": {"method": "r²SCAN+rVV10", "program": "our DFT code", "energy_above_hull_meV_per_atom": 22, "magnetic_order": "none"}, "notes_on_the_results": {"notes": ["Part of La 5d lies far down, among the s bands, which pull its lower mark down to −7.1 eV, so that isn't given as a value.", "Within 1.5 eV of the Fermi level the density of states, per eV and atom and averaged over about 0.1 eV, is highest (1.61) at the upper end of that range. Within 1.5 eV of the Fermi level it is lowest (0.18) at −0.30 eV."]}, "run_times": {"this_property": ["Our DFT code, r²SCAN+rVV10 single point with density of states (12 atoms, 256 k-points, 1,800-point k-mesh for the density of states): 2.1 min on 16 vCPUs (AMD EPYC)."]}}